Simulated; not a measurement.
{"formula": "Rb2AgBr2Cl2", "space_group": "Pmm2", "property": "magnetic ground state among collinear orders", "method": {"name": "r²SCAN+rVV10", "program": "dft", "known_error": "On insulators without a U in our tests, it told rightly whether a magnet has a net moment or is an antiferromagnet in 124 of 135, missed measured ordered moments by 0.4 μB on average, and gave an order to 9 of 22 that really have none. Its competing phases and elements may have used any of our builds. Put on one zero, their energies agreed within 0.13 meV per atom in nine of ten, but about one magnetic run in fifty ended in another state."}, "notes": ["The moments are spins alone, and a site's is that within a sphere whose radius is about 0.4 of its atom's shortest bond.", "Without a U, the gap in r²SCAN+rVV10 of a compound with moments on an open d shell can be several times too narrow."], "caution": "Some of these results are doubtful; see the notes after them.", "values": {"magnetic_order": "antiferromagnetic", "kind_of_order_is_decided_in_this_method": true, "net_moment_μB_per_formula_unit": 0.0, "site_moments_μB": {"Ag": [0.3, -0.3], "Br": [0.13, -0.13], "Cl": [0.1, -0.1]}, "list_of_orders": [{"order": "the ground state's order (spins opposed in all of the Ag–Ag pairs at 4.25 Å and all at 7.54 Å)", "energy_meV_per_magnetic_atom": -37}, {"order": "spins opposed in none of the Ag–Ag pairs at 4.25 Å and all at 7.54 Å", "energy_meV_per_magnetic_atom": -35}, {"order": "spins opposed in all of the Ag–Ag pairs at 4.25 Å and half at 7.54 Å", "energy_meV_per_magnetic_atom": -22}, {"order": "spins opposed in none of the Ag–Ag pairs at 4.25 Å and half at 7.54 Å", "energy_meV_per_magnetic_atom": -21}, {"order": "parallel spins", "energy_meV_per_magnetic_atom": 0}]}, "structure": {"cell": {"a": 4.252, "b": 7.535, "c": 7.539}, "sites": [["Rb", "1a", 0, 0, 0], ["Rb", "1b", 0, 0.5, 0.4571], ["Ag", "1c", 0.5, 0, 0.4834], ["Br", "2h", 0.5, 0.2415, 0.7228], ["Cl", "2h", 0.5, 0.2301, 0.2513]], "relaxed_in": "r²SCAN+rVV10", "starting_structure": "a calculated one from the Open Quantum Materials Database"}, "ground_state": {"method": "r²SCAN+rVV10", "program": "dft", "energy_above_hull_meV_per_atom": 50}, "notes_on_the_results": {"notes": ["By their coarse meshes of k-points, the list's energies can be several meV off.", "Spins are opposed in all of the Ag–Ag pairs at 4.25 Å. The spins form alternating (111) layers, 3.3 Å apart.", "This is the lowest state found from nine collinear starts. The list's distances and energies, per Ag, are from rougher runs with fewer k-points, on the structure relaxed from parallel spins. With the full k-points, and relaxed only where that promised a gain, this state lies 38 meV per Ag below parallel spins. Relaxing this order promised next to no gain, so its structure is the one to which the parallel start relaxed. The list leaves out further states, from −16.7 up. In the list, the state at 0 is a metal."]}}